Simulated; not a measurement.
{"formula": "CsSrAs", "space_group": "Pnma", "property": "spin–orbit splittings at the band edges", "method": {"name": "r²SCAN with spin–orbit coupling", "program": "dft", "known_error": "In our tests on 11 semiconductors with no atom heavier than tellurium, r²SCAN's split-off energies were typically 5% under the measured ones (in Carrier and Wei, arXiv:cond-mat/0403409), while its gaps are usually too narrow, and its spin splittings have had only one test against measurement (Sakano et al., arXiv:1205.3005)."}, "notes": ["The bands, and so the gap, were made self-consistent with spin–orbit coupling, with no atom moved.", "The crystal has an inversion, which with time reversal keeps every level twofold, so no band's spins are split.", "Coordinates of k are in the reciprocal axes of the conventional cell.", "The remaining notes are on the crystal's structure and ground state.", "The gap in r²SCAN+rVV10 is typically 20 to 30% too narrow, by our tests."], "values": {"r²SCAN_gap_without_the_coupling_eV": 1.91, "r²SCAN_gap_with_the_coupling_eV": 1.88, "valence_top_at": "near k = (0, 0.5, 0.17)", "conduction_bottom_at": "Γ", "valence_spin_splitting_meV": 0, "valence_spin_splitting_coefficient_α_eV_Å": 0, "conduction_spin_splitting_meV": 0, "conduction_spin_splitting_coefficient_α_eV_Å": 0}, "structure": {"cell": {"a": 9.372, "b": 5.366, "c": 8.788}, "sites": [["Cs", "4c", 0.0082, 0.25, 0.156], ["Sr", "4c", 0.1472, 0.25, 0.5798], ["As", "4c", 0.3138, 0.25, 0.8907]], "relaxed_in": "r²SCAN+rVV10", "starting_structure": "a calculated one from the Alexandria database"}, "ground_state": {"method": "r²SCAN+rVV10", "program": "dft", "energy_above_hull_meV_per_atom": 10, "magnetic_order": "none"}, "notes_on_the_results": {"notes": ["Without the coupling, the conduction edge at Γ has three levels within 297 meV. With it, the second pair of levels there lies 175 meV higher than the first, and the third 296 meV higher. The closest fit to one threefold level has a split-off energy of under 1 meV. That doesn't count as a value, since unrelated levels can fit so small an energy by chance.", "Without the coupling, the valence edge isn't a threefold level that lies clear of the other bands, so it gets no split-off energy.", "The remaining notes are on the crystal's structure and ground state.", "The crystal lies 10 meV per atom above another structure of this formula, one from OQMD in space group P4/nmm."]}, "run_times": {"this_property": ["r²SCAN single point, 2 runs (12 atoms): 17 s (24 k-points) and 25 s (90 k-points) on 4 vCPUs (Intel Xeon).", "r²SCAN single point with band energies, 2 runs (12 atoms, 24 k-points): 17 s (bands at 8 k-points) and 31 s (bands at 36 k-points) on 4 vCPUs (Intel Xeon).", "r²SCAN+SOC single point with band energies (12 atoms, 24 k-points, with a search for the band edges over many further k-points): 18 s on 16 vCPUs (Intel Xeon).", "Together these used 11 vCPU-minutes."]}}